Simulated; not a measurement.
{"formula": "YSi", "space_group": "Cmcm", "property": "relaxed structure and ground state", "method": {"name": "vdW-DF3-opt2", "program": "VASP 6.6.1", "in_general": "The crystal is relaxed with density functional theory in VASP, a plane-wave PAW code, using vdW-DF3-opt2, a nonlocal van der Waals functional, with spin. DFT starts from a learned potential's guess (PET-MAD or PET-OMat) where that lies near the starting structure, and from the starting structure too where the guess goes far. A few collinear magnetic orders are tried wherever a moment survives, and the relaxation keeps the starting symmetry unless such an order lowers it. All this is at 0 K, for perfectly ordered crystals, without zero-point energy, spin–orbit coupling or a Hubbard U. VASP gives the energies, forces and stresses, and our own optimiser moves the atoms and the cell, with the stress corrected for the finite cutoff."}, "values": {"volume_Å3_per_atom": 21.36, "density_g_per_cm3": 4.55, "formation_energy_eV_per_atom": -0.893, "band_gap_eV": 0.0, "magnetic_order": "none"}, "structure": {"cell": {"a": 4.256, "b": 10.503, "c": 3.823}, "sites": [["Y", "4c", 0, 0.1408, 0.25], ["Si", "4c", 0, 0.4232, 0.25]], "relaxed_in": "vdW-DF3-opt2", "starting_structure": "a calculated one from the Materials Project", "before_relaxation": {"space_group": "Cmcm", "cell": {"a": 4.287, "b": 10.568, "c": 3.834}, "sites": [["Y", "4c", 0, 0.1406, 0.25], ["Si", "4c", 0, 0.4245, 0.25]]}}, "notes_on_the_results": {"notes": ["Relaxed YSi: space group Cmcm, 4 atoms in the primitive cell, 21.36 Å³ per atom, 4.55 g/cm³", "Neighbours: Y has 7 Si (4 at 2.94, 1 at 2.97 and 2 at 3.12 Å) and 6 Y (2 at 3.52 and 4 at 3.67 Å). Si has 2 Si at 2.50 Å (100° apart) and 7 Y (4 at 2.94, 1 at 2.97 and 2 at 3.12 Å).", "Formation energy: −0.893 eV per atom, from hcp Y (space group P6_3/mmc) and Si (space group Fd-3m).", "Magnetism: no moments. No lower state came from starting with parallel spins.", "Band gap (vdW-DF3-opt2): none, so it is a metal. The density of states at the Fermi level, averaged over about 0.1 eV, is 0.52 per eV per atom."]}, "run_times": {"this_calculation": ["VASP, vdW-DF3-opt2 single point, 3 runs (4 atoms, light settings): from 30 s (270 k-points) to 71 s (270 k-points, spin-polarised) on 16 vCPUs, summing to 2.5 min.", "The learned potential PET-OMat, finite-difference Hessian to precondition DFT's relaxation, 2 runs (4 atoms): 10 s each on 4 vCPUs (AMD EPYC).", "VASP, vdW-DF3-opt2 relaxation, 2 runs (4 atoms, 5 steps): 2.0 min (216 k-points) and 5.2 min (1,280 k-points) on 16 vCPUs (AMD EPYC).", "VASP, vdW-DF3-opt2 single point with band energies (4 atoms, 480 k-points, bands at 238 k-points): 63 s on 16 vCPUs (AMD EPYC).", "Together these used 2.9 vCPU-hours."]}}